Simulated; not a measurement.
{"formula": "NiRuRhIr", "space_group": "R3m", "property": "Mössbauer parameters", "of": {"nucleus": "193Ir"}, "method": {"name": "r²SCAN", "program": "dft", "known_error": "These runs use the DFT code's usual PAW data, as the ground state did."}, "notes": ["The hyperfine field rests on the calculated magnetic order, leaves out its orbital and dipolar parts, which can be as large, and isn't given as a value. It has hardly been tested at this nucleus, and may be several times off.", "Spin–orbit coupling is left out, which can move the gradients at and beside Ir. In our tests it moved some heavy elements' by next to nothing, and Bi's in Bi₂Se₃ by over half.", "The gradients are those of the magnetic state, whose order, uneven filling of the orbitals or slight distortion can give a site a gradient or an asymmetry that the structure's symmetry forbids.", "The remaining notes are on the crystal's structure and ground state.", "r²SCAN can give a metal moments that are too large, or that the real one lacks, and can choose the wrong order."], "caution": "The crystal's structure or ground state is in some doubt; see the notes after the results.", "structure": {"cell": {"a": 2.683, "c": 25.356}, "sites": [["Ni", "3a", 0, 0, 0], ["Ru", "3a", 0, 0, 0.1661], ["Rh", "3a", 0, 0, 0.5844], ["Ir", "3a", 0, 0, 0.4146]], "relaxed_in": "r²SCAN", "starting_structure": "a calculated one from the Alexandria database"}, "values": {"sites": {"Ir": {"isomer_shift_mm_per_s": 0.7, "quadrupole_splitting_mm_per_s": 0.63, "Vzz_1e21_V_per_m2": 4.08, "asymmetry": 0, "Vzz_axis": "along c", "contact_hyperfine_field_T": null}}}, "ground_state": {"method": "r²SCAN", "program": "dft", "energy_above_hull_meV_per_atom": 68, "magnetic_order": "antiferromagnetic", "kind_of_order_is_decided_in_this_method": false}, "notes_on_the_results": {"notes": ["The parameters are for atoms at rest. Velocities are for the γ ray of 73 keV. The splitting has the sign of eQVzz, for the ground level's tabulated quadrupole moment Q of +751 mb (Stone, IAEA, INDC(NDS)-0833, 2021).", "At Ir, a coarser mesh of k-points changes the quadrupole splitting by 0.06 mm/s.", "At Ir the calculation gives a contact hyperfine field of size 9.5 T.", "By Löwdin's projections in the DFT code, Ir's d orbitals hold 7.87 electrons, and dxy + dx²−y² − (dxz + dyz)/2 − dz² is −0.06, with z along the axis of Vzz. These counts move charge from anions to cations, so they compare only between sites with like neighbours, and to about 0.03 electron. A positive imbalance makes Vzz more positive, but uneven p orbitals, which aren't counted, often outweigh it.", "The isomer shift is against Ir metal, from the density at the nucleus by a straight line that is fitted to the measured shifts of 7 sites. So few sites make the known error itself unsure, and five of them are complex ions, which we calculated in salts of our own choice.", "The remaining notes are on the crystal's structure and ground state.", "The magnetic order is undecided, since the lowest states are too close to rank with confidence."]}, "run_times": {"this_property": ["r²SCAN single point with electric field gradients (8 atoms, 4,096 k-points, spin-polarised): 2.2 min on 16 vCPUs (Intel Xeon).", "r²SCAN single point with electric field gradients on a coarser k-mesh as a check (8 atoms, 1,728 k-points, spin-polarised): 6.7 min on 4 vCPUs (Intel Xeon).", "r²SCAN single point (8 atoms, 2,700 k-points, spin-polarised): 2.3 min on 16 vCPUs (AMD EPYC).", "Together these used 1.7 vCPU-hours."]}}